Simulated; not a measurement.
{"formula": "Cu2AsSeS2", "space_group": "Cmc2_1", "property": "band gap", "method": {"name": "HSE06, without phonons or spin–orbit coupling", "program": "dft", "known_error": "In our tests HSE06 closed several narrow gaps, of up to 0.3 eV, and an optical one of 0.75 eV. A zero can also be false where the real crystal has a lower symmetry."}, "notes": ["The calculation keeps the crystal's symmetry, so it could miss a gap that needs orbitals or charges to order, or atoms to pair."], "structure": {"cell": {"a": 10.994, "b": 7.298, "c": 6.098}, "sites": [["Cu", "8b", 0.1834, 0.1469, 0], ["As", "4a", 0, 0.2992, 0.4642], ["Se", "4a", 0, 0.2742, 0.8533], ["S", "8b", 0.1766, 0.1463, 0.3696]], "relaxed_in": "r²SCAN", "starting_structure": "a calculated one from the Alexandria database"}, "values": {"band_gap_eV": 0.0}, "ground_state": {"method": "r²SCAN", "program": "dft", "energy_above_hull_meV_per_atom": 78, "band_gap_eV": 0.0, "magnetic_order": "none"}, "run_times": {"this_property": ["HSE06 single point with band energies (12 atoms, 64 k-points, bands at 6 k-points): 3.6 min on 16 vCPUs (AMD EPYC).", "HSE06 single point (12 atoms, 64 k-points): 93 s on 16 vCPUs (AMD EPYC).", "Together these used 83 vCPU-minutes."]}}